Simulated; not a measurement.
{"step": "CH3C(CH)CH2* → CH3C(CH)CH* + H*", "face": "hexagonal MoSi₂(10-11)", "about": "Part of a network of reactions for the thermal atomic layer deposition of MoSi2 on itself. The slab was cut from the crystal at rev-vdW-DF2's lattice (a = 4.612, c = 6.600 Å), and is 6.8 Å thick, with its lowest 45% of atoms held and Si outermost. In rev-vdW-DF2 it had the lowest surface energy, by only 0.7%, of 24 endings of 6 low-index faces that aren't polar, each in its smallest cell, at chemical potentials midway between those of the film's equilibria with its two neighbouring solids. In rev-vdW-DF2's tests of this slab with Cl, CO and an adatom, a finer k-mesh than the energies' moved an energy of adsorption by up to 0.02 eV (1.5%), a wider cell (where the site was the same) by 0.02 eV (1.3%), and more held layers by 0.03 eV (2.0%), where the percentages are of those energies' mean size. The solid MoSi2 of a cycle's reactions is the usual form, against which this one's static energy is +0.028 eV an atom in rev-vdW-DF2. The film is taken to be this form of the crystal, though it may grow in another, or be amorphous.", "method": "Plane-wave PAW DFT in our DFT code. rev-vdW-DF2 made the structures and vibrations, from starts that learned potentials proposed, and r²SCAN+rVV10, optB88-vdW and RPBE are single points on those structures. optB88-vdW is close kin to rev-vdW-DF2, so their agreement shows little, and RPBE has no dispersion, so it binds large fragments too weakly. A star marks what is adsorbed. Each fragment is alone in its cell on a clean face, where a film that grows is crowded and rough. Energies are electronic, with no zero-point energy unless they say so. The slab is Mo18Si42, with its lowest 27 atoms held, in a cell of 1.07 nm² by 25 Å, with a dipole correction. Its k-mesh is 2×2 shifted for structures and 3×3 for energies, which are extrapolated from a Gaussian smearing of 0.2 eV. Each energy had a search for lower electronic states. rev-vdW-DF2's also tested for a magnet, and the other methods have spin only where it found one. Wavenumbers are with the slab held still, so by the reduced mass the stretch of a bond to one of its atoms is too low, by up to about half where that atom is much the lighter. Reactants and products are each at their lowest found, and apart, from runs that aren't among those timed here. Atoms count as bonded within 1.22 times the sum of their covalent radii plus 0.1 Å, and hollows of different stacking aren't told apart.", "search": "The learned potential PET-MAD began 18 scans and 40 guesses with the bonds half made, and refined the lowest, which it also tried at 24 other places. Another learned potential climbed from 32 copies of the lowest tops. DFT tried 2 of the lowest paths, and a lower one may exist. Moves between sites and conformers are taken to be faster than the step. One calculator jumped between all these structures, which is the likely cause of any warning on its trajectory's energy.", "known_errors": ["Against 15 barriers of small molecules on Ru, Rh, Ir and NiAl, derived from measurements (three are those of functionals that match molecular beams, one of them RPBE), the mean absolute error was 0.41 eV (46% of the mean size) in rev-vdW-DF2, 0.50 (55%) in r²SCAN+rVV10, 0.35 (39%) in optB88-vdW and 0.16 (18%) in RPBE. On average rev-vdW-DF2 put the 7 from the gas 0.56 eV (77%) too low, the 5 splittings on the surface 0.29 eV (31%) too low and the 3 recombinations 0.28 eV (22%) too high. In rev-vdW-DF2, 29 differences between them of over 0.2 eV (0.87 on average) were 58% off, and 86% had the right sign. So rev-vdW-DF2 missed our pass mark (0.2 eV and 25%, with differences under 50% off and 85% right in sign). RPBE met it. Trends between faces are barely tested. No measured case had a halogen, a precursor or a large ligand, or was on Mo or a silicide.", "A random 162 steps were searched again on PET-MAD alone, about three times as hard and from another seed. In rev-vdW-DF2 its top was over 0.1 eV lower (about 14% of a typical barrier) in 24, and that much higher in 11. Only 10 of the lower ones were converged saddles that lead to the products, and those were at most 0.5 eV lower.", "As a test of the program alone, VASP made r²SCAN+rVV10 single points on the same structures for 1099 steps of smaller fragments without spin. Its barriers differed from our DFT code's by a mean 0.004 eV (0.6% of their mean size), and by at most 0.03."], "outcome": "The top is a saddle that was converged on DFT's forces, with a negative curvature along its mode. DFT relaxations from its two sides gave the structures before and after it. Those could stop at 0.05 eV/Å, so either may be a shelf and no true minimum.", "top_above_the_reactants_eV": {"rev-vdW-DF2": 0.6, "r²SCAN+rVV10": 0.66, "optB88-vdW": 0.69, "RPBE": 0.83, "range": "0.23 eV, 33% of their mean size (0.09 eV without RPBE)"}, "reaction_energy_eV": {"rev-vdW-DF2": -0.48, "r²SCAN+rVV10": -0.51, "optB88-vdW": -0.44, "RPBE": -0.24, "range": "0.27 eV, 65% of their mean size (0.07 eV without RPBE)", "signs": "agree"}, "rates": {"about": "By transition-state theory, at kT/h over the highest in free energy of the top and the two sides, with no tunnelling, diffusion or count of equivalent paths. Where two fragments meet, a constant is per site, and is to be multiplied by both coverages. The adsorbate's atoms vibrate harmonically on a rigid slab, with imaginary modes and those under 50 cm⁻¹ raised to that, which understates the entropy of what is loosely bound.", "°C": [200, 300, 400], "forward": {"rev-vdW-DF2_zero_point_change_to_the_top_eV": -0.14, "rev-vdW-DF2_prefactor_over_the_top_at_300_°C_per_s": "3.9e+12", "log10_rate_constant_per_s": {"rev-vdW-DF2": [7.6, 8.5, 9.2], "r²SCAN+rVV10": [7.1, 8.1, 8.8], "optB88-vdW": [6.7, 7.8, 8.5], "RPBE": [5.2, 6.6, 7.5], "range": [2.4, 1.9, 1.7], "range_without_RPBE": [0.9, 0.7, 0.7]}}, "backward": {"rev-vdW-DF2_zero_point_change_to_the_top_eV": -0.04, "rev-vdW-DF2_prefactor_over_the_top_at_300_°C_per_s": "8.6e+12", "log10_rate_constant_per_s": {"rev-vdW-DF2": [1.8, 3.8, 5.2], "r²SCAN+rVV10": [1.0, 3.1, 4.6], "optB88-vdW": [1.3, 3.4, 4.8], "RPBE": [2.0, 3.9, 5.3], "range": [1.0, 0.8, 0.7], "range_without_RPBE": [0.8, 0.7, 0.6]}}}, "in_rev-vdW-DF2": {"apart": {"CH3C(CH)CH2*": "C to 1 Mo and 1 Si; C to 1 Si", "CH3C(CH)CH*": "C to 1 Mo and 1 Si (×2)", "H*": "H to 1 Mo and 1 Si"}, "along_the_path": {"before": {"eV_against_the_top_on_the_structures_mesh": -0.62, "parting_C4–H6_Å": 1.1, "bonded": "C to 1 Mo and 1 Si; C to 1 Si"}, "top": {"eV_against_the_top_on_the_structures_mesh": 0.0, "parting_C4–H6_Å": 1.6, "bonded": "C to 1 Mo and 1 Si (×2); H to 1 Mo and 1 Si"}, "after": {"eV_against_the_top_on_the_structures_mesh": -0.25, "parting_C4–H6_Å": 2.41, "bonded": "C to 1 Mo and 1 Si (×2); H to 1 Mo and 2 Si"}}, "at_the_top": {"bonds_to_the_slab_Å": {"C1–Si(s)": [1.87], "C1–Mo(s)": [2.43], "C4–Si(s)": [1.89], "C4–Mo(s)": [2.46], "H6–Si(s)": [1.82], "H6–Mo(s)": [1.83]}, "own_bonds_Å": {"C1–C3": 1.4, "C3–C4": 1.47, "C3–C7": 1.51}, "bader_charge_e": -1.8, "bader_charges_e": {"C1": -0.85, "C3": -0.01, "C4": -0.84, "C7": 0.01}, "work_function_eV": {"clean": 5.07, "with_it": 4.38}, "d_band_centre_of_the_bonded_atoms_when_clean_eV": -0.19, "largest_move_of_a_slab_atom_Å": 0.51, "wavenumbers_cm-1": "687i 113 176 199 267 310 352 362 514 618 661 689 809 885 974 999 1041 1082 1178 1290 1343 1390 1417 1446 1460 2917 2948 2963 3023 3027", "structure_Å": "C1 0.00 0.00 0.88; H2 -0.09 0.87 1.53; C3 1.04 -0.87 1.20; C4 1.29 -2.19 0.63; H5 1.79 -2.86 1.35; H6 2.83 -2.04 0.22; C7 1.95 -0.51 2.35; H8 3.00 -0.77 2.16; H9 1.64 -1.10 3.23; H10 1.89 0.56 2.61; Mo(s) 0.97 0.92 -1.15; Si(s) -1.59 -0.55 0.06; Mo(s) 2.39 -1.95 -1.56; Si(s) 0.11 -3.14 -0.50; Si(s) 4.64 -2.13 0.09"}}, "run_times": ["a search for a fragment's poses with the learned potential PET-MAD (70 atoms): 301 s on 16 vCPUs (Intel Xeon).", "a search for a step's saddles with the learned potential PET-MAD (70 atoms): 776 s on 16 vCPUs (AMD EPYC).", "rev-vdW-DF2 search for a saddle and its ends in our DFT code, with the learned potential PET-MAD choosing the steps (70 atoms): 661 s on 16 vCPUs (Intel Xeon).", "rev-vdW-DF2 relaxation of a slab in our DFT code (60 atoms): 35 s on 16 vCPUs (Intel Xeon).", "rev-vdW-DF2 single point on a slab in our DFT code, with a search for lower electronic states, 3 runs (60 to 70 atoms): 21 to 164 s each on 16 vCPUs (AMD EPYC, Intel Xeon).", "r²SCAN+rVV10 single point on a slab in our DFT code, with a search for lower electronic states, 2 runs (60 to 70 atoms): 94 to 144 s each on 16 vCPUs (Intel Xeon).", "optB88-vdW single point on a slab in our DFT code, with a search for lower electronic states, 2 runs (60 to 70 atoms): 38 to 234 s each on 16 vCPUs (Intel Xeon).", "RPBE single point on a slab in our DFT code, with a search for lower electronic states, 2 runs (60 to 70 atoms): 21 to 33 s each on 16 vCPUs (AMD EPYC, Intel Xeon).", "searches for saddles and their ends with a learned potential, and not DFT (70 atoms): 15 s on one shared H100.", "rev-vdW-DF2 force constants of an adsorbate by finite differences in our DFT code, 2 runs (70 atoms): 243 to 295 s each on 16 vCPUs (AMD EPYC)."]}